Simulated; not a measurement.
{"material": "amorphous Hf₂Si₂O₅N₂", "defect": "P in place of Si", "method": "These results are calculated by density functional theory, in the hybrid HSE06 unless a key names another functional. The film is modelled by 6 periodic cells, with no surface, which were chosen from 12 for a low energy, a wide gap and few dangling bonds. First the learned potential PET-MAD-S 1.6 quenched them from the melt at about 70 K/ps, with springs to keep hot anions from pairing. r²SCAN then aged each by keeping whichever of over 100 local disturbances lowered it, and r²SCAN+rVV10 relaxed it to zero stress. Plain r²SCAN then relaxed its atoms once more. Each site is a random Si atom of a cell. The film only relaxes about the defect, and isn't melted or annealed with it, so an impurity that was there during growth may be bonded otherwise. Our plane-wave PAW DFT code relaxed each charge at fixed volume and spin, first in r²SCAN (500 eV) from distorted starts and from the neighbouring charges' structures, and then in HSE06 (450 eV) from the best of those, at Γ. Spin–orbit coupling and zero-point motion are left out. Charged cells have Kumagai and Oba's correction, and vertical levels that of Gake et al., both in our own code, with the film's dielectric constants from perturbation theory in r²SCAN, at Γ in one to three of its cells.", "known_error": "In our tests, mostly on vacancies, H and main-group guests in oxides and nitrides, a site's thermodynamic level in HSE06 moved by 0.05 eV in VASP at the same structures (root mean square), by 0.2 in a cell four times as large, and by 0.2 with 60% more starts, which moved a mean of six sites by 0.1. Most hardly moved, and a few by 1 eV or more. Those starts moved HSE06's vertical levels by 0.4 eV, and formation energies in both HSE06 and r²SCAN by 0.2, apart from two sites in Si₃N₄. Where we compared them, HSE06's gaps of such cells lay from about 1.5 eV under measured ones (SiO₂ and AlN) to about 1 over (Nb₂O₅), so whether a level near an edge is in a real film's gap isn't settled.", "check_against_measurements": "We found no measured level of an identified defect in an amorphous nitride. In HSE06, eleven vertical levels in amorphous oxides were 0.9 eV from measured absorption, photoemission and detrapping energies (root mean square), which misses our bar of 0.6, though an absorption also has the attraction that these leave out. The error in a change was 1.2 eV, against 2.1 for predicting none. HSE06's thermodynamic levels in two silicate glasses failed against redox potentials in melts: under 80% of pairs were in order, and changes were worse than predicting none. A melt compensates each charge and these cells don't, and the errors follow the defect's charge, by about 1 eV for each unit.", "definitions": "A level is the Fermi level at which two relaxed charges are equal in energy, whatever barrier lies between them. A vertical level keeps the atoms of its first charge, and has no attraction between electron and hole. Each method's edges are its own highest filled and lowest empty levels of the same cell with nothing added. They can be tail states, and they and the film's own traps can lie on the miscoordinated atoms that a fast quench leaves. U is the level at which a charge gains an electron less that at which it loses one. It is given only at sites where every carrier is on or beside the defect, and the spin on the P changes in both steps with no bond between anions made or broken, so its mean needn't be the difference of the mean levels. A carrier counts as spread if under about half of it lies in a sphere of 15 atoms' volume. So small a cell can't hold a shallow, hydrogen-like state. A state with no unpaired electron is spin-restricted. Each method has its own state of each charge, which is the lowest that it found, except that one with a spread carrier has to be 0.7 eV lower to count, and one with a carrier trapped elsewhere 0.5 eV. Charges that weren't tried can be lower, as the film itself can trap further carriers. A bond is any contact within 0.45 Å of the covalent radii's sum that no third atom bridges at over 80°. Formation energies have the Fermi level at the method's own valence edge, and exchange atoms with black P and Si. They leave out what the glass itself gained, where undoing the defect shows a gain. If the P held all the change, its formal valence would be the charge plus 4. An atom's spin or share is that in its Voronoi cell.", "charges_tried": ["+1", "0", "−1"], "site": "5 of 6", "place_angstrom": [8.0, 3.52, 8.86], "bonds_of_the_Si_that_was_there_in_r2scan": "O at 1.63, O at 1.64, O at 1.66, N at 1.71 Å", "the_host_cells_atoms_by_number_of_bonds_in_r2scan": {"Hf": {"4": 2, "5": 2, "6": 10, "7": 6}, "N": {"3": 11, "4": 8, "5": 1}, "O": {"2": 23, "3": 24, "4": 3}, "Si": {"4": 20}}, "structure_before_relaxing_made_from_the_r2scan_host": {"lattice_angstrom": [[10.618, -0.481, -0.106], [-0.513, 11.614, -0.284], [-0.089, -0.256, 11.61]], "positions_angstrom": {"Hf1": [6.09, 10.87, 4.7], "Hf2": [5.88, 0.7, 11.68], "Hf3": [9.76, 3.67, 6.21], "Hf4": [1.76, 4.45, 9.17], "Hf5": [2.47, 8.96, 8.69], "Hf6": [9.91, 1.91, 2.24], "Hf7": [1.46, 0.13, 4.27], "Hf8": [2.86, 9.08, 4.97], "Hf9": [1.27, 7.53, 0.09], "Hf10": [4.61, 1.4, 3.72], "Hf11": [6.99, 8.47, 8.68], "Hf12": [1.08, 6.0, 3.4], "Hf13": [9.9, 6.25, 8.95], "Hf14": [1.81, 0.58, 9.73], "Hf15": [5.32, -0.4, 8.41], "Hf16": [8.43, -0.03, 9.3], "Hf17": [5.89, 6.72, 4.88], "Hf18": [1.42, 6.44, 6.51], "Hf19": [10.07, 9.62, 10.82], "Hf20": [10.38, 9.17, 7.0], "N21": [6.14, 7.63, 6.65], "N22": [10.36, 0.13, 10.39], "N23": [6.43, 0.44, 9.86], "N24": [4.68, 5.22, 5.79], "N25": [2.71, 1.22, 2.49], "N26": [1.7, 9.86, 3.48], "N27": [3.56, 3.17, 3.98], "N28": [1.33, 4.07, 2.5], "N29": [8.08, 9.82, 10.1], "N30": [0.23, 5.09, 7.69], "N31": [3.77, 3.9, 9.77], "N32": [4.62, 10.05, 6.0], "N33": [8.84, 2.13, 9.4], "N34": [4.44, 7.88, 3.98], "N35": [3.41, 7.6, 6.94], "N36": [6.13, 10.68, 0.53], "N37": [3.26, 1.52, 11.28], "N38": [-0.24, 3.24, 0.46], "N39": [10.15, 5.33, 4.83], "N40": [0.63, 1.97, 3.83], "O41": [10.26, 7.29, 3.1], "O42": [2.8, 5.41, 7.72], "O43": [8.35, 2.83, 2.98], "O44": [2.47, 7.1, 2.05], "O45": [5.02, 6.34, 1.87], "O46": [7.47, 2.22, 0.49], "O47": [5.77, 5.27, 11.04], "O48": [8.82, 7.84, 8.15], "O49": [6.4, 3.51, 9.19], "O50": [4.63, 1.17, 7.47], "O51": [4.69, 9.06, 8.51], "O52": [9.15, 0.14, 1.98], "O53": [9.87, 9.94, 2.9], "O54": [4.3, 8.8, 1.39], "O55": [5.83, 2.0, 2.27], "O56": [2.04, 4.97, 5.07], "O57": [7.78, 6.66, 4.2], "O58": [4.47, 3.91, 0.88], "O59": [8.12, 3.71, 7.21], "O60": [2.02, 1.0, 7.81], "O61": [5.23, 5.86, 8.55], "O62": [1.74, 7.43, 4.76], "O63": [2.45, 8.1, 10.43], "O64": [8.56, 4.93, 9.47], "O65": [5.99, 1.1, 5.02], "O66": [6.79, 4.5, 1.77], "O67": [2.13, 4.4, -0.09], "O68": [7.2, 9.95, 3.24], "O69": [10.13, 1.73, 6.39], "O70": [0.36, 5.96, 1.21], "O71": [8.37, 9.26, 0.91], "O72": [1.72, 9.71, 6.63], "O73": [3.01, 10.9, 9.09], "O74": [3.08, 0.7, 5.34], "O75": [7.27, -1.31, 8.09], "O76": [9.26, 10.97, 7.5], "O77": [0.87, 5.91, 10.16], "O78": [10.39, 10.8, 5.43], "O79": [0.55, 10.12, 9.12], "O80": [3.05, 3.07, 6.58], "O81": [-0.44, 8.03, 10.62], "O82": [4.67, 10.92, 3.02], "O83": [0.99, 2.65, 9.65], "O84": [9.69, 7.99, 5.55], "O85": [0.76, 7.8, 7.92], "O86": [1.76, -0.21, 0.22], "O87": [0.51, 9.14, 1.12], "O88": [6.41, 8.04, 10.59], "O89": [8.33, -0.1, 5.69], "O90": [3.76, 11.34, 0.65], "Si91": [7.13, 2.93, 1.91], "Si92": [9.35, 6.81, 4.5], "Si93": [3.2, 1.47, 6.83], "Si94": [5.55, 5.13, 0.95], "Si95": [10.17, 1.83, 10.39], "Si96": [4.04, 7.54, 2.38], "Si97": [8.38, 10.25, 2.23], "Si98": [0.35, 9.21, 2.73], "Si99": [4.81, 8.63, 6.88], "Si100": [9.75, 0.18, 6.35], "Si101": [7.07, 9.29, 11.37], "Si102": [0.84, 4.42, 0.93], "Si103": [4.27, 6.06, 7.24], "Si104": [4.78, 10.32, 1.49], "Si105": [3.4, 3.22, 11.27], "Si106": [2.08, 2.71, 3.21], "Si107": [3.43, 4.12, 5.36], "Si108": [5.3, 4.61, 9.61], "Si109": [2.92, 0.67, 0.92], "P110": [8.0, 3.52, 8.86]}}, "gap_in_hse06_ev": 4.62, "gap_in_r2scan_ev": 3.65, "levels": [{"charges": "+1/0", "above_valence_edge_in_hse06_ev": 3.82, "below_conduction_edge_in_hse06_ev": 0.8, "above_valence_edge_in_r2scan_ev": 3.41, "notes_on_hse06": ["Here a carrier lies mainly on the film's atoms beyond the defect's first neighbours at charge 0, in a trap that the film has anyway or that the defect made."]}, {"charges": "0/−1", "above_valence_edge_in_hse06_ev": 2.33, "below_conduction_edge_in_hse06_ev": 2.29, "above_valence_edge_in_r2scan_ev": 1.26, "notes_on_hse06": ["Here a carrier lies mainly on the film's atoms beyond the defect's first neighbours at charge 0, in a trap that the film has anyway or that the defect made."]}, {"charges": "+1/−1", "above_valence_edge_in_hse06_ev": 3.08, "below_conduction_edge_in_hse06_ev": 1.54, "above_valence_edge_in_r2scan_ev": 2.33}], "vertical_levels": [{"from_charge": "−1", "to_charge": "0", "above_valence_edge_in_hse06_ev": 0.35, "below_conduction_edge_in_hse06_ev": 4.27}], "states_in_hse06": [{"charge": "+1", "unpaired_electrons": 0, "lowest_of_the_charges_tried_at_fermi_levels": "below 3.08 eV", "formation_energy_in_r2scan_ev": -0.01, "correction_included_in_hse06_ev": 0.16, "bonds_of_the_added_P": "O at 1.54, O at 1.56, O at 1.57, N at 1.60 Å", "other_minima": [{"uncorrected_energy_over_this_in_hse06_ev": 0.07, "unpaired_electrons": 0}], "unpaired_electrons_tried_in_either_method": [0], "starts": {"HSE06": 2, "r²SCAN": 9}, "largest_force_ev_per_angstrom": 0.046, "relaxed_positions_of_atoms_that_moved_over_0.15_angstrom": {"N21": [6.03, 7.52, 6.7]}}, {"charge": "0", "unpaired_electrons": 1, "carriers": "some trapped elsewhere in the film", "formation_energy_in_r2scan_ev": 3.4, "bonds_of_the_added_P": "O at 1.54, O at 1.56, O at 1.56, N at 1.60 Å", "atoms_with_most_spin": [{"atom": "Hf11", "spin": 0.59, "from_the_added_atom_angstrom": 4.7, "bonds": "O at 2.00, O at 2.06, N at 2.28, N at 2.39, O at 2.48, O at 2.69 Å"}], "other_minima": [{"uncorrected_energy_over_this_in_hse06_ev": 0.55, "unpaired_electrons": 1, "carriers": "on or beside the defect"}], "unpaired_electrons_tried_in_either_method": [1], "starts": {"HSE06": 2, "r²SCAN": 14}, "largest_force_ev_per_angstrom": 0.019, "relaxed_positions_of_atoms_that_moved_over_0.15_angstrom": {"Hf1": [6.32, 11.08, 4.95], "Hf3": [9.91, 3.65, 6.21], "Hf11": [6.98, 8.0, 8.84], "Hf15": [5.32, -0.29, 8.28], "Hf16": [8.33, -0.08, 9.13], "Hf18": [1.56, 6.49, 6.55], "N21": [6.01, 7.45, 6.73], "N23": [6.41, 0.28, 9.87], "N29": [7.96, 9.72, 9.95], "O42": [2.94, 5.46, 7.77], "O46": [7.3, 2.32, 0.41], "O47": [5.92, 5.14, 11.06], "O49": [6.55, 3.5, 9.1], "O50": [4.54, 1.3, 7.48], "O51": [4.82, 9.17, 8.5], "O59": [8.24, 3.64, 7.3], "O64": [8.68, 4.74, 9.48], "O69": [10.29, 1.75, 6.58], "O71": [8.39, 9.43, 0.85], "O75": [7.16, -0.3, 7.38], "O76": [9.17, 10.87, 7.34], "O78": [10.57, 10.82, 5.47], "O88": [6.35, 8.0, 10.8], "O89": [8.7, 0.17, 5.26], "Si100": [9.9, 0.22, 6.29], "Si103": [4.42, 6.14, 7.25]}}, {"charge": "−1", "unpaired_electrons": 0, "carriers": "on or beside the defect", "lowest_of_the_charges_tried_at_fermi_levels": "above 3.08 eV", "formation_energy_in_r2scan_ev": 4.66, "correction_included_in_hse06_ev": 0.03, "bonds_of_the_added_P": "O at 1.63, O at 1.64, N at 1.66, Hf at 3.04 Å", "other_minima": [{"uncorrected_energy_over_this_in_hse06_ev": 1.47, "unpaired_electrons": 0, "carriers": "some trapped elsewhere in the film"}], "unpaired_electrons_tried_in_either_method": [0, 2], "starts": {"HSE06": 2, "r²SCAN": 31}, "largest_force_ev_per_angstrom": 0.032, "relaxed_positions_of_atoms_that_moved_over_0.15_angstrom": {"Hf1": [6.31, 11.04, 4.98], "Hf11": [7.03, 7.92, 8.88], "Hf13": [9.74, 6.24, 8.94], "Hf16": [8.33, -0.04, 9.13], "N29": [7.94, 9.74, 9.95], "O46": [7.34, 2.31, 0.44], "O48": [8.93, 8.03, 8.03], "O49": [6.63, 3.61, 9.19], "O51": [4.96, 9.15, 8.5], "O59": [8.2, 3.61, 7.3], "O64": [7.83, 6.26, 9.39], "O69": [10.34, 1.76, 6.53], "O71": [8.38, 9.44, 0.85], "O75": [7.18, -0.42, 7.42], "O76": [9.21, 10.93, 7.37], "O77": [0.7, 5.82, 10.18], "O78": [10.56, 10.82, 5.44], "O88": [6.27, 8.07, 10.81], "O89": [8.67, 0.18, 5.31], "Si100": [9.92, 0.24, 6.29], "P110": [8.25, 3.59, 8.93]}}]}